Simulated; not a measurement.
{"formula": "Tl2CrNp2S6", "space_group": "C2/m", "property": "relaxed structure and formation energy", "method": {"name": "r²SCAN+rVV10", "program": "dft", "known_error": "On compounds of Pa to Cm in our tests, with or without rVV10, it missed over 50 measured formation enthalpies by 0.07 to 0.08 eV per atom and 147 volumes by 2.2% on average."}, "notes": ["A learned potential took the relaxation's first steps, and DFT finished it. No distortion of lower symmetry was looked for, except any that an order of spins or orbitals brings, so the crystal may be unstable against one.", "In our tests the cohesive energies of 22 transition metals missed by 0.4 eV per atom on average, and a compound carries its elements' errors in proportion.", "In our tests the cohesive energies of Th to Cm missed by up to 1 eV per atom.", "Without spin–orbit coupling, which lowers free atoms of Tl, Pb, Bi and Po, the cohesive energy is too high.", "A label such as S1 counts that element's sites, in the structure's order.", "A partly filled 5f shell has several states in r²SCAN, and a calculation can end in one that is up to 0.1 eV per atom above the lowest, with another gap and another ranking of the magnetic orders.", "The moments on neptunium are the spins alone, without the orbital moment, which opposes the spin and is usually as large or larger. The real moments on neptunium, and their order, may be quite different, or they may vanish.", "Neptunium has no stable isotope, so this crystal is radioactive.", "r²SCAN+rVV10 can choose the wrong magnetic order, or give one to a crystal that really has none."], "structure": {"cell": {"a": 6.765, "b": 11.485, "c": 7.779, "beta": 107.26}, "sites": [["Tl", "4g", 0, 0.1729, 0], ["Cr", "2c", 0, 0, 0.5], ["Np", "4h", 0, 0.3321, 0.5], ["S", "4i", 0.2339, 0, 0.307], ["S", "8j", 0.2217, 0.1524, 0.6913]], "relaxed_in": "r²SCAN+rVV10", "before_relaxation": {"source": "a calculated one from the Alexandria database", "space_group": "C2/m", "cell": {"a": 6.686, "b": 11.481, "c": 7.915, "beta": 106.7}, "sites": [["Tl", "4g", 0, 0.17, 0], ["Cr", "2c", 0, 0, 0.5], ["Np", "4h", 0, 0.3334, 0.5], ["S", "4i", 0.2432, 0, 0.3133], ["S", "8j", 0.2216, 0.1569, 0.6875]]}}, "values": {"formation_energy_eV_per_atom": -1.299, "cohesive_energy_eV_per_atom": 4.64, "band_gap_eV": 0.33, "gap_is_direct": false, "least_direct_gap_eV": 0.46, "density_g_per_cm3": 6.49, "volume_Å3_per_atom": 26.23, "magnetic_order": "ferromagnetic", "kind_of_order_is_decided_in_this_method": true, "net_moment_μB_per_formula_unit": 10.0, "dimensions_of_bonding": 3, "is_polar": false, "nearest_neighbours_Å": {"Cr–S": 2.48, "Np–S": 2.72, "Tl–S": 3.15}, "neighbours": {"Tl": "6 S (2 at 3.15, 2 at 3.19 and 2 at 3.26 Å)", "Cr": "6 S (2 at 2.48 and 4 at 2.49 Å) [CrS₆ octahedron]", "Np": "6 S (2 at 2.72, 2 at 2.73 and 2 at 2.76 Å) [NpS₆ octahedron, angles 79 to 96°]", "S1": "1 Cr at 2.48 Å, 2 Np at 2.76 Å and 2 Tl at 3.15 Å", "S2": "1 Cr at 2.49 Å, 2 Np at 2.72 and 2.73 Å and 2 Tl at 3.19 and 3.26 Å"}, "shortest_distances_of_other_pairs_Å": {"Cr–Np": 3.81, "Tl–Tl": 3.82, "Np–Np": 3.86}}, "notes_on_the_results": {"notes": ["Through its 6 S, Tl shares edges with 3 Tl, 2 Cr and 4 Np, and corners with 2 Cr and 4 Np. Through its 6 S, Cr shares edges with 4 Tl and 6 Np, and corners with 4 Tl. Through its 6 S, Np shares edges with 4 Tl, 3 Cr and 3 Np, and corners with 4 Tl.", "The formation energy is relative to hcp Tl, antiferromagnetic bcc Cr, α-Np and orthorhombic S₈.", "No energy above the hull was calculated in this method.", "An order of the f orbitals shifts atoms by up to 0.05 Å, which is averaged out in the structure that is given. Before that averaging, half of Np has 6 S (2 at 2.75, 2 at 2.76 and 2 at 2.80 Å) and half has 6 S (2 at 2.69, 2 at 2.70 and 2 at 2.72 Å).", "The band gap is indirect, from a point near k = (0.55, 0, 0.08) to a point near k = (0, 0.67, 0). Both edges of the gap belong to the majority spin. The least direct gap within one spin lies at the zone-boundary point k = (0.5, 0.5, −0.5). r²SCAN puts the filled 5f levels of neptunium too high and the empty ones too low, so the real gap may be much wider than r²SCAN's. The calculation leaves out spin–orbit coupling, which may narrow or close its gap. In our tests on 202 insulators with thallium, it took 0.15 eV off the gap in the median, and up to 1.0. Here k is in the reciprocal axes of the conventional cell.", "The d and f electrons can settle in several states here, and a plain start needn't reach the lowest. So after a first relaxation and search of the magnetic orders, the DFT code searched for it, on coarse settings and with no symmetry imposed. The r²SCAN+rVV10 structure and order were then found again, starting from that search's orbitals, which may have less symmetry than the structure that is given. A lower state may still exist, as in a larger cell. Each search of the orbitals was also tried with a negligible U, of 10⁻⁶ eV, which can change where it ends. The crystal isn't compared with competing phases, since their orbitals weren't searched in that way. The ground state wasn't run with spin–orbit coupling, since such a run can't be started from chosen orbitals here."]}, "run_times": {"relaxation_and_ground_state": ["The learned potential PET-OMat, first guess at the structure, which DFT may not use (11 atoms): 8 s on 4 vCPUs (AMD EPYC).", "r²SCAN+rVV10 single point, 30 runs (spin-polarised): from 70 s (11 atoms, 45 k-points, light settings) to 15 min (11 atoms, 192 k-points) on 4 vCPUs (Intel Xeon), summing to 2.9 h.", "r²SCAN+rVV10 single point, 16 runs (spin-polarised, light settings): from 32 s (22 atoms, 72 k-points) to 2.8 min (44 atoms, 36 k-points) on 16 vCPUs, summing to 15 min.", "r²SCAN+rVV10 relaxation, 9 runs (spin-polarised): from 3.4 min (11 atoms, 360 k-points, 4 steps) to 19 min (22 atoms, 180 k-points, 4 steps) on 16 vCPUs (Intel Xeon), summing to 83 min.", "r²SCAN+rVV10 relaxation (11 atoms, 63 k-points, spin-polarised, 8 steps): 25 min on 4 vCPUs (Intel Xeon).", "r²SCAN+rVV10 search for the lowest filling of the orbitals, 6 runs (spin-polarised, light settings): from 84 s (11 atoms, 12 k-points) to 5.3 min (22 atoms, 9 k-points) on 4 vCPUs (Intel Xeon), summing to 17 min.", "r²SCAN+rVV10 single point with band energies, 3 runs (11 atoms, 192 k-points, spin-polarised): from 6.5 min (bands at 10 k-points) to 13 min (bands at 45 k-points) on 4 vCPUs (Intel Xeon), summing to 31 min.", "Together these used 43 vCPU-hours."]}}